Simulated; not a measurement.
{"series": "Capture at the levels of Mn_Ga–F_i in wurtzite GaN", "what_changes": "the charge", "about": "These values are gathered from the members' own records, and the series may have further members that aren't given here. A pair of members is compared in the methods that have both. The methods disagree on it if two put it in opposite orders, each by more than any stated margin, and it's otherwise too close to tell if one is within that margin. Signs are counted likewise. A percentage is null where the mean size is within the margin. Agreement between methods doesn't show that they're right.", "quantities": [{"quantity": "the level above the valence band, in eV", "methods_and_checks": ["DFT, in supercells of 120 to 224 sites, with the screened hybrid HSE06, r²SCAN with 1/ε∞ of exact exchange (DD-r²SCAN), the middle-range hybrid HISS and plain r²SCAN. Each has its own band edges and its own curves, along the line between the two charges' minima. A small v is a vacancy. HSE06's levels passed their lab check, missing 55 measured ones, mostly in Si, Ge and GaN, by 0.13 eV on average (10% of the gap), while HISS's and r²SCAN's failed it. HSE06's differences within a host missed by 0.14 eV, nearly their own mean size, its only three in oxides were about 0.4 eV too shallow, and no gate oxide or silicon nitride was checked."], "members": [{"member": "(+1/0)", "HSE06": 0.49, "DD-r²SCAN": 0.65, "r²SCAN": 0.43}, {"member": "(0/-1)", "note": "Its own record has further notes.", "HSE06": 1.05, "DD-r²SCAN": 1.23, "HISS": 1.12, "r²SCAN": 0.98}, {"member": "(-1/-2)", "note": "Its own record has further notes. It's outside the gap in r²SCAN.", "HSE06": 3.0, "DD-r²SCAN": 3.14, "HISS": 3.11, "r²SCAN": 2.77}], "agreement": {"margin": 0.03, "all methods": {"on_each_member's_sign": {"agree": 3, "disagree": 0}, "on_each_pair's_order": {"agree": 3, "disagree": 0}}, "DD-r²SCAN against HSE06": {"on_each_member's_sign": {"agree": 3, "disagree": 0}, "on_each_pair's_order": {"agree": 3, "disagree": 0}, "mean_difference": 0.16, "mean_absolute_difference_as_percent_of_the_mean_size": 10.6, "mean_absolute_difference_in_changes_between_members_as_percent_of_their_mean_size": 1.6}, "r²SCAN against HSE06": {"on_each_member's_sign": {"agree": 3, "disagree": 0}, "on_each_pair's_order": {"agree": 3, "disagree": 0}, "mean_absolute_difference_as_percent_of_the_mean_size": 7.9, "mean_absolute_difference_in_changes_between_members_as_percent_of_their_mean_size": 6.8}, "HISS against HSE06": {"on_each_member's_sign": {"disagree": 0}, "on_each_pair's_order": {"disagree": 0}, "mean_difference": 0.09, "mean_absolute_difference_as_percent_of_the_mean_size": 4.4, "mean_absolute_difference_in_changes_between_members_as_percent_of_their_mean_size": 2.1}}}, {"quantity": "the mean of the two charges' relaxation energies, in eV", "methods_and_checks": ["DFT, in supercells of 120 to 224 sites, with the screened hybrid HSE06, r²SCAN with 1/ε∞ of exact exchange (DD-r²SCAN), the middle-range hybrid HISS and plain r²SCAN. Each has its own band edges and its own curves, along the line between the two charges' minima. A small v is a vacancy. These missed their lab check: 20 in HSE06, mostly in GaN, were too large by 0.17 eV on average (53% of their mean), as an offset and not a factor, though changes within a host were good to 28%."], "members": [{"member": "(+1/0)", "HSE06": 0.49, "DD-r²SCAN": 0.44, "r²SCAN": 0.49}, {"member": "(0/-1)", "note": "Its own record has further notes.", "HSE06": 0.55, "DD-r²SCAN": 0.53, "HISS": 0.63, "r²SCAN": 0.54}, {"member": "(-1/-2)", "note": "Its own record has further notes. r²SCAN's rests on an extended curve.", "HSE06": 0.95, "DD-r²SCAN": 0.95, "HISS": 1.05, "r²SCAN": 0.78}], "agreement": {"margin": 0.03, "all methods": {"on_each_member's_sign": {"agree": 3, "disagree": 0}, "on_each_pair's_order": {"agree": 3, "disagree": 0}}, "DD-r²SCAN against HSE06": {"on_each_member's_sign": {"agree": 3, "disagree": 0}, "on_each_pair's_order": {"agree": 3, "disagree": 0}, "mean_difference": -0.0233, "mean_absolute_difference_as_percent_of_the_mean_size": 3.5, "mean_absolute_difference_in_changes_between_members_as_percent_of_their_mean_size": 10.9}, "r²SCAN against HSE06": {"on_each_member's_sign": {"agree": 3, "disagree": 0}, "on_each_pair's_order": {"agree": 3, "disagree": 0}, "mean_difference": -0.06, "mean_absolute_difference_as_percent_of_the_mean_size": 9.0, "mean_absolute_difference_in_changes_between_members_as_percent_of_their_mean_size": 37.0}, "HISS against HSE06": {"on_each_member's_sign": {"disagree": 0}, "on_each_pair's_order": {"disagree": 0}, "mean_difference": 0.09, "mean_absolute_difference_as_percent_of_the_mean_size": 12.0, "mean_absolute_difference_in_changes_between_members_as_percent_of_their_mean_size": 5.0}}}, {"quantity": "the classical barrier to capturing an electron, in eV, where the level is in the gap and the curves give one under 2.5", "methods_and_checks": ["DFT, in supercells of 120 to 224 sites, with the screened hybrid HSE06, r²SCAN with 1/ε∞ of exact exchange (DD-r²SCAN), the middle-range hybrid HISS and plain r²SCAN. Each has its own band edges and its own curves, along the line between the two charges' minima. A small v is a vacancy. These missed their lab check: half of 16 in HSE06 were 0.12 to 2.3 eV where the measured activation energy is under 0.09, so a high one doesn't show that the real capture is slow."], "members": [{"member": "(+1/0)", "note": "HSE06's and r²SCAN's rest on an extended curve."}, {"member": "(0/-1)", "note": "Its own record has further notes."}, {"member": "(-1/-2)", "note": "Its own record has further notes.", "DD-r²SCAN": 0.04, "HISS": 0.0}]}, {"quantity": "the classical barrier to capturing a hole, in eV, where the level is in the gap and the curves give one under 2.5", "methods_and_checks": ["DFT, in supercells of 120 to 224 sites, with the screened hybrid HSE06, r²SCAN with 1/ε∞ of exact exchange (DD-r²SCAN), the middle-range hybrid HISS and plain r²SCAN. Each has its own band edges and its own curves, along the line between the two charges' minima. A small v is a vacancy. These missed their lab check: half of 16 in HSE06 were 0.12 to 2.3 eV where the measured activation energy is under 0.09, so a high one doesn't show that the real capture is slow."], "members": [{"member": "(+1/0)", "note": "HSE06's and DD-r²SCAN's rest on an extended curve.", "HSE06": 0.0, "DD-r²SCAN": 0.05, "r²SCAN": 0.0}, {"member": "(0/-1)", "note": "Its own record has further notes. HSE06's, DD-r²SCAN's, HISS's and r²SCAN's rest on an extended curve."}, {"member": "(-1/-2)", "note": "Its own record has further notes. HSE06's, DD-r²SCAN's and HISS's rest on an extended curve."}]}]}